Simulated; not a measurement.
{"formula": "Ba4CrNb3O12", "space_group": "Im-3m", "property": "plasma frequency and Fermi velocity", "method": {"name": "r²SCAN+U (U = 1 eV on Cr)", "program": "The DFT code and BoltzTraP2 26.3.1", "known_error": "In our tests on 28 metals, its plasma frequencies missed the measured ones by 13% in the median and were mostly too high, most of all in the magnets Fe and FeSn, at 1.7 and 2.6 times the measured."}, "notes": ["BoltzTraP2 interpolated the bands from 84 irreducible k-points. The sums over the Fermi surface are at 300 K, without spin–orbit coupling. The plasma frequency is Drude's, unscreened. All electrons are taken to have one mean free path λ, which isn't calculated. Correlations that make electrons heavier are left out.", "These figures depend on the U, and this method can leave a real Mott insulator metallic.", "These are the figures of the magnetic order that is given, and can change much with that order.", "The remaining notes are on the crystal's structure and ground state.", "r²SCAN+U can choose the wrong magnetic order, or give one to a crystal that really has none."], "caution": "The crystal's structure or ground state is in some doubt; see the notes after the results.", "structure": {"cell": {"a": 8.139}, "sites": [["Ba", "8c", 0.25, 0.25, 0.25], ["Cr", "2a", 0, 0, 0], ["Nb", "6b", 0, 0.5, 0.5], ["O", "12d", 0.25, 0, 0.5], ["O", "12e", 0.2513, 0, 0]], "relaxed_in": "r²SCAN+U (U = 1 eV on Cr)", "starting_structure": "a calculated one from the Alexandria database"}, "values": {"plasma_frequency_eV": 2.29, "rms_fermi_velocity_1e5_m_per_s": 3.59, "resistivity_times_mean_free_path_1e-16_ohm_m2": 36.1, "spin_polarisation_of_current_percent": -100}, "ground_state": {"method": "r²SCAN+U", "program": "dft", "energy_above_hull_meV_per_atom": 16, "magnetic_order": "ferrimagnetic"}, "notes_on_the_results": {"notes": ["The mean plasma frequency is 0.00 eV for the majority spin and 2.29 eV for the minority spin, which add in squares. In these sums the two spins have 0.00 and 0.21 states per eV and atom. With one relaxation time, the current's spin polarisation is 100%, in favour of the minority spin.", "The remaining notes are on the crystal's structure and ground state.", "The lowest calculated mixture of competing phases rests on the fitted energy of Cr, with which that metal's compounds are usually off by 0.1 eV for each of its atoms, and seldom by over 0.3. Alloys and other metal-rich compounds of Cr are left out in r²SCAN+U, and one of them might lower the mixture.", "The ground state's Fermi level lies about 0.9 eV above a gap of about 1.7 eV, with 2 electrons between them for every 20 atoms.", "The crystal comes out as a metal with its U, which suits insulators: a U favours moments, and an order of charges or orbitals that would open a gap can be missed."]}, "run_times": {"this_property": ["r²SCAN+U single point with band energies, 5 runs (20 atoms, 7×7×7 k-mesh, spin-polarised): from 14 s (bands at 20 k-points) to 77 s (bands at 320 k-points) on 16 vCPUs (AMD EPYC), summing to 3.4 min.", "BoltzTraP2, band interpolation and Boltzmann transport, 3 runs (20 atoms, 6 bands): from 3 s (20 irreducible k-points) to 3 s (84 irreducible k-points) on 4 vCPUs (Intel Xeon), summing to 9 s.", "Together these used 54 vCPU-minutes."]}}